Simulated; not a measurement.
{"formula": "ZnSe", "space_group": "R3m", "property": "relaxed structure and formation energy", "method": {"name": "r²SCAN", "program": "dft", "known_error": "On compounds other than oxides and halides in our tests, it missed measured formation enthalpies by 0.06 eV per atom and volumes by 1.6% on average. Its competing phases and elements may have used any of our builds. Put on one zero, their energies agreed within 0.13 meV per atom in nine of ten, but about one magnetic run in fifty ended in another state."}, "notes": ["A learned potential took the relaxation's first steps, and DFT finished it. No distortion of lower symmetry was looked for, except any that an order of spins or orbitals brings, so the crystal may be unstable against one.", "The hull is built from a list of measured and predicted phases of these elements, in the same method. Most of those were relaxed by a learned potential and then loosely by DFT, which in a few left the potential's cell as it was.", "A label such as Zn1 counts that element's sites, in the structure's order.", "The formation energy is relative to hcp Zn and trigonal Se.", "The gap in r²SCAN is typically 20 to 30% too narrow, by our tests."], "values": {"formation_energy_eV_per_atom": -0.848, "energy_above_hull_meV_per_atom": 0, "cohesive_energy_eV_per_atom": 2.85, "band_gap_eV": 1.91, "gap_is_direct": true, "least_direct_gap_eV": 1.91, "density_g_per_cm3": 5.27, "volume_Å3_per_atom": 22.75, "magnetic_order": "none", "dimensions_of_bonding": 3, "is_polar": true, "nearest_neighbours_Å": {"Zn–Se": 2.45}, "neighbours": {"Zn1, Zn2, Zn3, Zn4 and Zn5": "4 Se at 2.45 to 2.46 Å [ZnSe₄ tetrahedron]", "Se1, Se2, Se3, Se4 and Se5": "4 Zn at 2.45 to 2.46 Å"}, "lowest_mixture_of_other_formulas": [{"formula": "ZnSe2", "space_group": "Pa-3", "share_of_atoms": 0.75, "formation_energy_eV_per_atom": -0.432, "structure_is_from": "the Materials Project"}, {"formula": "Zn", "share_of_atoms": 0.25}], "energy_above_that_mixture_meV_per_atom": -524}, "measured": ["Measured on ZnSe (cubic, F-43m): band gap 2.67 eV (300 K).", "Measured on ZnSe (zincblende, F-43m): band gap 2.82 eV (0 K).", "Measured on ZnSe (zincblende, F-43m): band gap 2.7 eV (298 K).", "Measured on ZnSe (F-43m): band gap 2.69 eV (direct).", "Measured on ZnSe (phase not stated): band gap 2.7 eV (300 K, direct; zincblende and wurtzite not distinguished).", "Measured on ZnSe (zincblende, F-43m): band gap 2.82 eV (direct).", "Measured on ZnSe (zincblende, F-43m): cohesive energy 2.7 eV per atom.", "Measured on ZnSe (F-43m): cohesive energy 2.58 eV per atom (bulk 3D crystal).", "Measured on ZnSe (F-43m): density 5.26 g/cm³ (theoretical density).", "Measured on ZnSe (F-43m): density 5.26 g/cm³ (300 K).", "Measured on ZnSe (F-43m): density 5.266 g/cm³.", "Measured on ZnSe (F-43m): formation enthalpy -163 kJ/mol (298 K).", "Measured on ZnSe (stilleite, F-43m): formation enthalpy -39.1 kcal/mol (298 K).", "Measured on ZnSe (α, F-43m): formation enthalpy -164.5 kJ/mol (298.15 K, vapour pressure).", "Measured on ZnSe (F-43m): volume 22.76 Å³/atom (diffraction).", "Measured on ZnSe (F-43m): volume 22.55 Å³/atom (diffraction)."], "structure": {"cell": {"a": 4.001, "c": 49.239}, "sites": [["Zn", "3a", 0, 0, 0], ["Zn", "3a", 0, 0, 0.1334], ["Zn", "3a", 0, 0, 0.2668], ["Zn", "3a", 0, 0, 0.4001], ["Zn", "3a", 0, 0, 0.5335], ["Se", "3a", 0, 0, 0.0499], ["Se", "3a", 0, 0, 0.1833], ["Se", "3a", 0, 0, 0.3166], ["Se", "3a", 0, 0, 0.45], ["Se", "3a", 0, 0, 0.5834]], "relaxed_in": "r²SCAN", "before_relaxation": {"source": "a calculated one from the Alexandria database", "space_group": "R3m", "cell": {"a": 4.052, "c": 49.853}, "sites": [["Zn", "3a", 0, 0, 0], ["Zn", "3a", 0, 0, 0.1334], ["Zn", "3a", 0, 0, 0.2668], ["Zn", "3a", 0, 0, 0.4001], ["Zn", "3a", 0, 0, 0.5335], ["Se", "3a", 0, 0, 0.0499], ["Se", "3a", 0, 0, 0.1833], ["Se", "3a", 0, 0, 0.3166], ["Se", "3a", 0, 0, 0.45], ["Se", "3a", 0, 0, 0.5834]]}}, "notes_on_the_results": {"notes": ["Through its 4 Se, each Zn shares corners with 12 Zn (Zn–Se–Zn 109 to 110°).", "Another structure of this formula, a measured one (COD 9008857) in space group F-43m, lies 3 meV per atom below the crystal, which counts as a tie, and has nearly the same volume.", "No moments survive from a start with parallel spins.", "The band gap is direct, at Γ."]}, "run_times": {"relaxation_and_ground_state": ["The learned potential PET-MAD, first guess at the structure, which DFT may not use (10 atoms): 13 s on 4 vCPUs (AMD EPYC).", "r²SCAN single point, 2 runs (10 atoms): 15 s (49 k-points, spin-polarised) and 16 s (196 k-points) on 4 vCPUs (AMD EPYC).", "r²SCAN relaxation (10 atoms, 49 k-points, 4 steps): 16 s on 4 vCPUs (AMD EPYC).", "r²SCAN single point with band energies, 2 runs (10 atoms, 49 k-points): 9 s (bands at 3 k-points) and 13 s (bands at 28 k-points) on 4 vCPUs (AMD EPYC).", "Together these used 5.5 vCPU-minutes."]}}